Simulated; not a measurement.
{"film": "amorphous In–Ga–Zn oxide (In:Ga:Zn = 2:1:1)", "defect": "one N in place of an O", "series": "N atoms in place of O in amorphous In–Ga–Zn oxide (In:Ga:Zn = 2:1:1), from site to site", "method": "Plane-wave PAW DFT in our DFT code, at the one k-point (¼, ¼, ¼) and at the film's own fixed lattice. r²SCAN found the structures, with the middle of a smooth cutoff at 330 eV in the searches and then at 540 eV. HSE06, DD-PBE0 and HISS are single points at those structures, at 510 eV. DD-PBE0 has 1/ε∞ = 0.267 of exact exchange, by the film's calculated ε∞, and HISS is a double range-separated hybrid. An even number of electrons was relaxed without spin, and then tested for a lower magnetic state in r²SCAN, but not in the hybrids. \"HSE06, relaxed\" is no single point, but has each structure converged again in HSE06. At each charge DFT relaxed starting structures about the site. Where a first round of those gave a form of the wanted sort, with an even number of electrons, a learned potential proposed more. The lowest form of that sort was taken, which needn't be the lowest in the cell. Where hops were searched, it then settled, step by step, into any lower minimum that it reaches with its charge kept, either over less than 0.2 eV or, if that minimum is no hop away, by a way no higher than its lowest hop. The film wasn't annealed about it. At −1 it's the ion N³⁻ at the chosen O's site, or within 2.5 Å of it. At 0 that N has one hole, and at +1 it's bonded to a neighbouring O, wherever the two then lie. A lone N with two holes, or one that is bonded to several O, wasn't searched. A single hole counts as trapped if two atoms have at least 0.45 of its spin in r²SCAN, by Hirshfeld's moments. r²SCAN tends to spread a hole, and to distort the film too little about it. It may find none where a hybrid would, and the hybrids' single points may bind one too weakly. That, or a missed form, would make the correlation energy U too low. A formation energy has the Fermi level at the same method's conduction edge, counts N from ½N₂ and O from ½O₂ at rest, and has Kumagai and Oba's correction for a charge's images. A level (q/q′) is the Fermi level at which those charges' lowest forms tie. Unless they say otherwise, levels are counted from the same method's conduction edge in the perfect cell, with its atoms at rest, so a positive one is in the band. The valence edge is that cell's highest filled level, and a level under it means that the holes would rather be in the band. Two charges' forms may lie at different places, and what is calculated from both then includes the energy of that move. The edges are from a 2×2×2 mesh through Γ. Electrons that spread over more than a quarter of the atoms are the band's, and give no value. Atoms' charges and spins, lengths and harmonic wavenumbers are r²SCAN's, the last with all but the defect's own atoms held. A free energy adds the ideal gases, those atoms' modes and an O₂'s spin states, less the chosen O's three modes for each O of the film that those atoms include or replace, and no other change in the film's vibrations or edges. To see whether the glass itself had relaxed, each of r²SCAN's forms was undone and relaxed, which can miss a gain. A form one hop away wasn't, and may include one. It's the end of a hop that was recorded, and others may end lower. In, Ga and Zn count as bonded to O, F or N within 2.65, 2.35 and 2.5 Å, and to Cl within 0.35 more. Two anions are bonded within 2.1 Å, or 2.3 with Cl. A metal's count of O leaves out an added O₂. Its bond to O is broken or made if it passes that length by 0.15 Å on both sides. Coordinates are in Å from the middle of the defect's anions, or from the O that has most of a lone hole, as are a form's distances to the chosen site and to other forms. The film's change leaves out any atom that is added or taken out, with its bonds.", "film's_making": "The film is modelled by 8 cubic, periodic and stoichiometric cells of 171 atoms, with no surface and no hydrogen of their own. A learned potential cooled each from a melt, at 10 K/ps from 1,900 to 700 K, at no pressure. r²SCAN relaxed the cells to zero pressure, though a cube keeps a shear stress of about 1 GPa, and aged them: it put a vacancy (neutral, and +2) or a proton at each O, or a hydride beside each metal atom, relaxed, undid that and relaxed again, and kept any form that was over 0.04 eV lower with no O–O or metal–metal bond. A wider search can still find lower ones. A sputtered or ALD film isn't made so, and its structure may differ.", "known_errors": "At 30 sites of ten such defects in three compositions, r²SCAN's search was repeated with up to twice the starts and other random shakes. Of their 55 forms, 51 kept their energy within 0.05 eV. The other four differed by 0.3 to 0.5 eV (20 to 35% of r²SCAN's mean gap), two each way, so a search can miss a lower form. In cells four times as large, relaxed again in r²SCAN at the lower cutoff and with no new search, 55 formation energies moved by 0.13 eV, and 39 levels by 0.12 (root mean squares; both about 9% of that gap). Those of charged added O, of two holes and of two trapped electrons moved by up to 0.5. At the same structures, 16 r²SCAN levels differed in VASP by 0.04 eV, and 47 formation energies by 0.08 (root mean squares; 3 and 6% of that gap). From each method's conduction edge, 27 two-electron levels of added O, and of N, F or Cl in an O's place, lay on average 0.60 eV higher in r²SCAN than in the RPA with G₀W₀'s edge, and 0.42 higher in HSE06 (20 and 14% of G₀W₀'s gap). DD-PBE0's and HISS's differed from the RPA's by 2 and 4% of it (root mean squares).", "lab_check": "No energy or level of this defect in an amorphous film was compared with a measurement, so those and their trends with composition are unchecked. In crystals, the enthalpies of making Zn₃N₂, GaN and InN from their metals' oxides and N₂, with O₂ given off, were compared with measured ones, at 298 K and with r²SCAN's harmonic modes. HSE06's were 8% too low (0.39 eV for each N; a root mean square), which misses our bar of 0.2 eV, DD-PBE0's 8%, r²SCAN's 6% and HISS's 3%. HSE06's changes between metals were off by 22% of the measured changes, within our bar of 50%. In crystalline ZnO, the (0/−1) level's depth under the conduction edge was compared with a measured optical threshold. HSE06's was 45% too shallow (0.95 eV), which misses our bar of 0.3 eV, r²SCAN's 72%, DD-PBE0's 30% and HISS's 27%, though a threshold can overstate a level's depth. There HSE06 puts most of the neutral form's hole on N, as is observed. The level's change between oxides is unchecked. HSE06's gap of amorphous InGaZnO₄ is 21% under measured ones, and DD-PBE0's and HISS's are 8 to 9% over.", "cell": {"atoms": "In36 Ga18 Zn18 O99", "side_Å": 13.0, "film's_density_g/cm³": 6.1}, "site": "cell 6, site 131 (In3), an O that was chosen at random, apart from its cell's others", "that_O_in_the_perfect_film": {"its_metals_(and_how_many_O_each_has)": "In at 2.02 Å (5 O), In at 2.06 Å (6 O), In at 2.12 Å (6 O)", "Bader_charge_e": -1.26, "electron's_potential_energy_over_the_mean_at_O_eV": 0.19, "atoms_within_3.5_Å_of_it_xyz": "O 0.00 0.00 0.00; In -1.65 -1.02 -0.56; In 0.19 2.01 -0.36; In 0.26 -0.32 2.08; O 1.31 1.70 1.52; O -0.16 -2.66 -0.59; O -1.61 -1.60 1.54; In 1.77 -2.45 0.23; O 2.19 -1.12 1.78; O -1.70 2.09 -1.47; O 1.54 1.72 -2.15; O 2.03 -1.75 -1.83; O -1.13 2.82 1.23; Ga 0.29 -2.29 -2.47; O -1.61 -1.67 -2.58"}, "cell's_gap_eV": {"r²SCAN": 1.04, "HSE06": 2.12, "DD-PBE0": 2.97, "HISS": 3.05, "HSE06, relaxed": 2.19}, "calculated_static_permittivity_in_the_correction": 13.8, "charges": [{"charge": "+1", "starting_structures": "33", "it_is": "N bonded to an O", "bonds": ["O–N at 1.491 Å"], "its_anions": [{"atom": "O", "its_metals_(and_how_many_O_each_has)": "In at 2.22 Å (6 O), In at 2.28 Å (5 O), In at 2.42 Å (5 O)", "Bader_charge_e": -0.88}, {"atom": "N", "its_metals_(and_how_many_O_each_has)": "In at 2.13 Å (5 O), In at 2.13 Å (4 O), In at 2.15 Å (4 O)", "Bader_charge_e": -0.84}], "from_the_chosen_site_Å": 2.0, "film's_change": {"furthest_move": "O by 0.72 Å", "move_over_0.5_Å": "3 O", "bonds_broken": "1 In–O"}, "atoms_within_3.5_Å_xyz": "O -0.18 0.68 0.25; N 0.18 -0.68 -0.25; In 1.36 0.47 -1.60; In 1.01 -2.02 1.18; O 2.56 0.69 0.14; In 1.41 1.60 1.61; In -0.84 -2.07 -1.53; O -0.77 0.63 -2.57; In -1.81 1.46 1.53; O -2.84 0.98 -0.30; Ga -1.89 1.81 -1.66; O -0.83 -3.17 0.46; O -0.22 1.58 2.92; O -1.77 -0.82 2.75; O 1.32 -1.07 2.99; O 1.54 2.51 -1.84", "its_own_atoms'_wavenumbers_cm⁻¹": [838, 605, 527, 396, 336, 229], "highest_filled_Kohn–Sham_level,_where_it's_over_the_valence_edge_and_lies_at_the_defect,_from_the_conduction_edge_eV": {"HSE06": -1.9, "DD-PBE0": -2.74, "HISS": -2.77, "HSE06, relaxed": -1.87}, "formation_energy_eV": {"r²SCAN": 5.05, "HSE06": 5.13, "DD-PBE0": 5.53, "HISS": 5.75, "HSE06, relaxed": 5.18}, "of_which_the_images'_correction_in_r²SCAN_eV": 0.09, "to_add_for_a_free_energy_eV": {"against": "1 bar of N₂ and 0.2 bar of O₂"}}, {"charge": "0", "starting_structures": "7, of which 1 shared their charge with a band, or had no bond to hold it", "its_anions": [{"atom": "N", "its_metals_(and_how_many_O_each_has)": "In at 2.04 Å (4 O), In at 2.08 Å (5 O), In at 2.11 Å (5 O)", "Bader_charge_e": -1.07, "spin": 0.77}], "atoms_with_at_least_0.1_of_the_hole's_spin": [{"atom": "N", "its_metals_(and_how_many_O_each_has)": "In at 2.04 Å (4 O), In at 2.08 Å (5 O), In at 2.11 Å (5 O)", "Bader_charge_e": -1.07, "spin": 0.77, "is_the_defect's_own_atom": true}], "from_the_chosen_site_Å": 0.29, "film's_change": {"furthest_move": "O by 0.22 Å"}, "atoms_within_3.5_Å_xyz": "N 0.00 0.00 0.00; In -1.52 -1.18 -0.71; In 0.48 1.96 -0.53; In 0.49 -0.48 2.00; O 1.62 1.68 1.35; O -1.51 -1.89 1.36; O 0.10 -2.69 -0.72; O -1.44 2.05 -1.64; O -0.88 2.74 1.07; O 2.45 -1.22 1.60; In 2.03 -2.59 0.09; O 1.80 1.63 -2.31", "formation_energy_eV": {"r²SCAN": 4.84, "HSE06": 4.83, "DD-PBE0": 4.83, "HISS": 4.86, "HSE06, relaxed": 4.82}}, {"charge": "−1", "starting_structures": "25", "it_is": "a nitride ion", "its_anions": [{"atom": "N", "its_metals_(and_how_many_O_each_has)": "In at 2.06 Å (4 O), In at 2.07 Å (4 O), In at 2.11 Å (5 O), In at 2.51 Å (5 O)", "Bader_charge_e": -1.45}], "from_the_chosen_site_Å": 0.25, "film's_change": {"furthest_move": "O by 0.47 Å", "bonds_broken": "1 In–O"}, "atoms_within_3.5_Å_xyz": "N 0.00 0.00 0.00; In -1.77 -0.85 -0.62; In 0.23 0.06 2.06; In 0.05 2.07 -0.40; In 1.44 -2.05 0.16; O -0.35 -2.64 -0.77; O 1.29 1.98 1.49; O 2.16 -0.87 1.78; O -2.08 -1.78 1.28; O 1.84 -1.58 -1.96; O 1.37 1.89 -2.25; O -1.87 2.23 -1.54; O -1.24 2.87 1.25; Ga 0.10 -2.19 -2.59", "its_own_atoms'_wavenumbers_cm⁻¹": [698, 558, 377], "highest_filled_Kohn–Sham_level,_where_it's_over_the_valence_edge_and_lies_at_the_defect,_from_the_conduction_edge_eV": {"r²SCAN": -0.78, "HSE06": -1.65, "DD-PBE0": -2.48, "HISS": -2.44, "HSE06, relaxed": -1.74}, "formation_energy_eV": {"r²SCAN": 4.46, "HSE06": 4.2, "DD-PBE0": 3.85, "HISS": 4.02, "HSE06, relaxed": 4.15}, "of_which_the_images'_correction_in_r²SCAN_eV": 0.09, "to_add_for_a_free_energy_eV": {"against": "1 bar of N₂ and 0.2 bar of O₂", "100 °C": -0.06}}], "between_the_charges'_forms_in_r²SCAN_Å": {"+1 and 0": 1.8, "+1 and −1": 2.2, "0 and −1": 0.5}, "levels_from_the_conduction_edge_eV": {"(+1/−1)": {"r²SCAN": -0.29, "HSE06": -0.47, "DD-PBE0": -0.84, "HISS": -0.86, "HSE06, relaxed": -0.51}, "(+1/0)": {"r²SCAN": -0.2, "HSE06": -0.3, "DD-PBE0": -0.69, "HISS": -0.89, "HSE06, relaxed": -0.36}, "(0/−1)": {"r²SCAN": -0.38, "HSE06": -0.64, "DD-PBE0": -0.98, "HISS": -0.84, "HSE06, relaxed": -0.67}}, "those_levels_over_the_valence_edge_eV": {"(+1/−1)": {"r²SCAN": 0.75, "HSE06": 1.65, "DD-PBE0": 2.14, "HISS": 2.18, "HSE06, relaxed": 1.68}, "(+1/0)": {"r²SCAN": 0.84, "HSE06": 1.82, "DD-PBE0": 2.28, "HISS": 2.16, "HSE06, relaxed": 1.84}, "(0/−1)": {"r²SCAN": 0.66, "HSE06": 1.48, "DD-PBE0": 1.99, "HISS": 2.21, "HSE06, relaxed": 1.52}}, "correlation_energy_U,_the_second_electron's_level_less_the_first's_eV": {"r²SCAN": -0.18, "HSE06": -0.34, "DD-PBE0": -0.29, "HISS": 0.05, "HSE06, relaxed": -0.32}, "stablest_of_these_charges_at_the_conduction_edge,_before_any_hop": {"r²SCAN": "−1", "HSE06": "−1", "DD-PBE0": "−1", "HISS": "−1", "HSE06, relaxed": "−1"}, "those_methods_agree_on_it": true, "formation_energy_of_this_site's_bare_vacancy,_before_any_settling_elsewhere,_by_charge_eV": {"+2": {"r²SCAN": 2.89, "HSE06": 3.01, "DD-PBE0": 3.77, "HISS": 4.01, "HSE06, relaxed": 3.08}, "0": {"r²SCAN": 2.71, "HSE06": 2.5, "DD-PBE0": 2.55, "HISS": 2.95, "HSE06, relaxed": 2.5}}, "energy_of_filling_it_from_½N₂,_with_electrons_at_the_conduction_edge_eV": {"from charge 0 to −1": {"r²SCAN": 1.75, "HSE06": 1.7, "DD-PBE0": 1.3, "HISS": 1.07, "HSE06, relaxed": 1.65}, "from charge +2 to −1": {"r²SCAN": 1.57, "HSE06": 1.18, "DD-PBE0": 0.08, "HISS": 0.01, "HSE06, relaxed": 1.07}}, "note_on_the_runs": "A run of rough relaxations has up to four, with the time of all and the steps of the longest.", "run_times": ["rough r²SCAN relaxations of a search, in our DFT code, 26 runs (171 atoms): 67 to 2,407 s each on 4 vCPUs (AMD EPYC, Intel Xeon).", "relaxations with a learned potential, and not DFT, 2 runs (171 atoms): 8 s each on one shared H100.", "r²SCAN relaxation and single point, in our DFT code, 4 runs (171 atoms): 182 to 362 s each on 8 vCPUs (AMD EPYC, Intel Xeon).", "single points in HSE06, DD-PBE0, HISS, with the search for lower states, in our DFT code, 3 runs (171 atoms): 44 to 101 s each on one H100.", "HSE06 relaxation and single point, in our DFT code, 3 runs (171 atoms): 23 to 48 s each on one H100.", "r²SCAN force constants by finite differences, in our DFT code, 3 runs (171 atoms): 218 to 770 s each on 8 vCPUs (AMD EPYC, Intel Xeon).", "the molecule N₂ in each method, with its modes, in our DFT code (2 atoms): 489 s on 8 vCPUs (Intel Xeon).", "the molecule O₂ in each method, in our DFT code (2 atoms): 291 s on 8 vCPUs (AMD EPYC).", "rough r²SCAN relaxations of a search, in our DFT code (171 atoms): 40 s on 8 vCPUs (AMD EPYC).", "single points in HSE06, DD-PBE0, HISS, with the search for lower states, in our DFT code (171 atoms): 41 s on one H200.", "HSE06 relaxation and single point, in our DFT code (171 atoms): 22 s on one H200.", "single points in r²SCAN, HSE06, DD-PBE0, HISS, with the search for lower states, in our DFT code (171 atoms): 135 s on one H200.", "single points in HSE06, with the search for lower states, in our DFT code (171 atoms): 36 s on one H200."]}